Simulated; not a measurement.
{"property": "XPS core-level shifts at a defect", "host": "wurtzite GaN", "formula": "GaN", "space_group": "P6_3mc", "defect": "an interstitial H", "symbol": "H_i(-1)", "charge": -1, "series": ["Core-level shifts of the host's atoms around an interstitial guest in wurtzite GaN"], "method": "Every value is calculated by DFT, and not measured, in the plane-wave PAW program VASP 6.6.1. The cell has 156 sites, on a lattice from r²SCAN in our DFT code, with one mean-value k-point, a cutoff of 410 eV, a finer grid for the density than usual and the PAW files Ga_d_GW, H and N. The start is the lowest state of this charge in an earlier search of many sites, shapes and spins, in r²SCAN and HSE06. Its relaxation is in the meta-GGA r²SCAN, as a closed shell. That state's bonds, charges and core levels are used to choose at most three atoms, within 5.5 Å of the defect. On that structure, r²SCAN, the screened hybrid HSE06 and the GGA PBEsol give each one's binding energy as the difference of two total energies (ΔSCF), without and with a whole core hole. Its electron leaves the cell, the valence electrons relax, and the atoms and the other core electrons are held. The hole has no spin, and there is no spin–orbit coupling. Such an energy holds a constant of the PAW file, so only its shift is given, from a reference in the same supercell. Our own code aligns each cell with the perfect one by its far atoms' core levels, and takes out the potential of a charged defect's images, as Kumagai and Oba's point charges (Phys. Rev. B 89, 195205) in the crystal's calculated static permittivity. Bader charges are from critic2, with the smooth valence density summed in the whole density's basins, so they can differ from all-electron ones. The warm-ups start from neutral atoms' density, which in a charged cell draws a harmless warning from VASP's mixer (BRMIX).", "definitions": "A positive shift is to a higher binding energy. It's that between two peaks of one sample, with one Fermi level, in the limit of few defects. A defect that moves the Fermi level also moves all the peaks together, which isn't counted. A charged defect's own potential is counted, with no screening by free carriers or by a nearby defect of the other sign. The initial-state part is from the Kohn–Sham core level in the ground state, and the screening part is the rest, which is negative where the electrons screen the hole better than at the reference. The final state is the one that an SCF with a closed shell reached, and there are no satellites, widths or intensities. Few atoms lie beside a dilute defect, so a shift doesn't show that its peak could be seen. A small v is a vacancy.", "lab_check": "This method missed its lab check, whose mark was a mean miss of 25%. On 36 shifts of a host's atom with one or two known bonds changed, r²SCAN's mean miss was 0.63 eV, or 56% of the measured shifts' mean size (59% in HSE06 and 52% in PBEsol). Of the 34 that were measured at 0.3 eV or more, it gave 33 the right sign and 1 almost no shift, but it gave the smaller shift of Si–H in silicon the wrong sign. All are lines of O, C, Si, Ge or As, so no metal's line was checked, and none was measured at a lone defect in a bulk crystal. They are of the same bond at a surface, at an interface or in a film, where its strain, screening and charge differ. Our shift was too large in 13 of the 14 where our defect was charged (mostly O–H), and too small in 15 of the 22 where it was neutral. On 6 shifts between two forms of a guest, mostly in heavily doped or implanted samples, r²SCAN's mean miss was 2.55 eV (89%), with every sign right. Most of that miss is from two shifts in SiO₂ between forms of opposite charge, which it made about 2.5 times too large.", "known_error": "In our tests in r²SCAN, a cell about twice as large moved 35 shifts at 16 charged defects by a mean 0.02 eV (1.5% of their mean size) and at most 0.08, and 12 shifts at 6 neutral ones by a mean 0.04 eV (6%) and at most 0.15, at a deep defect in silicon. A cutoff of 600 eV with harder PAW files for the light elements moved 20 shifts by a mean 0.01 eV (0.7%). Like atoms' core levels in the perfect cells differ by up to 0.04 eV, and mostly by under 0.01, so a shift of under 0.1 eV means little. Searching 61 defects again, with three times the random moves, found a lower state at 7 of their 183 stable charges (4%).", "notes": ["H has no core level."], "lines": [{"line": "N 1s", "atom": "N8", "which": "of the N at and around the defect, the one with the largest initial-state shift, which is on or near a site of its own, 2.4 Å from the nearest part of the defect", "neighbours_in_r²SCAN": "4 Ga at 1.91 to 1.97 Å", "Bader_charge_in_r²SCAN_e": -1.61, "against": "the line of N in the perfect crystal", "shift_eV": {"r²SCAN": -0.81, "HSE06": -0.82, "PBEsol": -0.78}, "agreement_between_methods": "The three methods agree on the sign. They span 0.04 eV, or 5% of their mean size.", "parts_in_r²SCAN_eV": {"initial_state": -0.79, "screening": -0.02}, "alignment_and_images_included_in_r²SCAN_eV": -0.31, "reference_sites_in_r²SCAN": [{"neighbours": "4 Ga at 1.95 Å", "Bader_charge_e": -1.61}]}, {"line": "Ga 2p", "atom": "Ga2", "which": "of the Ga at and around the defect, the one with the largest initial-state shift, which is on or near a site of its own, 1.8 Å from the nearest part of the defect", "neighbours_in_r²SCAN": "1 H at 1.82 Å and 4 N at 1.97 to 2.03 Å", "Bader_charge_in_r²SCAN_e": 1.63, "against": "the line of Ga in the perfect crystal", "shift_eV": {"r²SCAN": -0.73, "HSE06": -0.73, "PBEsol": -0.72}, "agreement_between_methods": "The three methods agree on the sign. They span 0.01 eV, or 1% of their mean size.", "parts_in_r²SCAN_eV": {"initial_state": -0.69, "screening": -0.04}, "alignment_and_images_included_in_r²SCAN_eV": -0.31, "reference_sites_in_r²SCAN": [{"neighbours": "4 N at 1.95 Å", "Bader_charge_e": 1.61}]}], "structure_in_r²SCAN": {"shape": "One H lies between the sites, with 3 Ga at 1.82 to 1.83 Å.", "largest_force_eV_per_Å": 0.02, "triplet_above_the_closed_shell_at_this_structure_and_k_point_eV": 2.4, "nearest_and_most_shifted_atoms": {"columns": "atom, x, y and z (Å from the defect's middle), Bader charge (e), and initial-state shift (eV; Ga 2p and N 1s) from its own site in the perfect crystal, or for one of the defect's own atoms from its reference", "rows": ["H1 0.000 0.000 0.000 -0.57 –", "Ga2 0.002 1.710 -0.629 +1.63 -0.69", "Ga3 -1.481 -0.858 -0.632 +1.63 -0.69", "Ga4 1.486 -0.858 -0.632 +1.63 -0.68", "N5 1.633 -0.943 1.345 -1.60 -0.54", "N6 -1.634 -0.942 1.345 -1.60 -0.53", "N7 0.001 1.890 1.347 -1.60 -0.54", "N8 -1.663 0.962 -1.376 -1.61 -0.79", "N9 1.669 0.961 -1.374 -1.61 -0.78", "N10 0.003 -1.924 -1.376 -1.61 -0.78", "Ga11 -0.001 -1.827 1.928 +1.61 -0.34", "Ga12 1.582 0.914 1.929 +1.61 -0.34", "Ga13 -1.581 0.914 1.931 +1.61 -0.34", "Ga14 -3.200 1.848 -0.681 +1.61 -0.42", "Ga15 3.203 1.851 -0.678 +1.61 -0.42", "Ga16 0.003 -3.700 -0.681 +1.61 -0.42"]}, "primitive_cell_Å": ["3.1839 0.0000 0.0000", "-1.5920 2.7574 0.0000", "0.0000 0.0000 5.1846"], "supercell_matrix": [[3, -1, 1], [-2, -3, 2], [1, -2, -2]], "nearest_image_Å": 12.6}, "run_times": ["r²SCAN relaxation in VASP, with core levels and a triplet's single point (157 atoms): 1,459 s on 16 vCPUs (AMD EPYC).", "r²SCAN relaxation of the perfect cell in VASP, with core levels (156 atoms): 701 s on 16 vCPUs (AMD EPYC).", "r²SCAN single points without a core hole and with each, in VASP, from a semilocal warm-up, 3 runs (156 to 157 atoms): 970 to 1,820 s each on 16 vCPUs (AMD EPYC).", "HSE06 single point without a core hole, in VASP, from a semilocal warm-up, 2 runs (156 to 157 atoms): 2,340 to 3,015 s each on 16 vCPUs (AMD EPYC).", "HSE06 single point with a core hole, in VASP, from a semilocal warm-up, 4 runs (156 to 157 atoms): 1,786 to 2,657 s each on 16 vCPUs (AMD EPYC, Intel Xeon).", "PBEsol single points without a core hole and with each, in VASP, from a semilocal warm-up, 3 runs (156 to 157 atoms): 486 to 1,421 s each on 16 vCPUs (AMD EPYC).", "PBEsol single point without a core hole, in VASP, from a semilocal warm-up (156 atoms): 181 s on 16 vCPUs (Intel Xeon).", "r²SCAN single point in VASP, and its Bader charges in critic2, 2 runs (156 to 157 atoms): 605 to 677 s each on 16 vCPUs (AMD EPYC)."]}